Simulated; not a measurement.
{"property": "capture of carriers at a defect's level", "host": "monoclinic HfO₂", "formula": "HfO2", "space_group": "P2_1/c", "defect": "S on a site of O next to Sn on a site of Hf", "symbol": "S_O–Sn_Hf", "level": "(-1/-2)", "lies_on": "site 2 of O's 2 kinds (3 Hf at a mean 2.08 Å in the crystal)", "method": "Every value is calculated by DFT, and not measured, in our plane-wave PAW DFT code. Each is under its method's name: the screened hybrid HSE06; DD-r²SCAN, which is r²SCAN with a share of 1/ε∞ = 0.22 of unscreened exact exchange; the middle-range hybrid HISS; or plain r²SCAN, whose gap is too narrow. The cell has 144 sites, on r²SCAN's lattice, with one mean-value k-point and smooth cutoffs centred on 510 eV (HSE06 and HISS) and 540 eV (DD-r²SCAN and r²SCAN). Each charge's start came from a search of many sites, shapes and spins in r²SCAN and HSE06, on an earlier build. HSE06 relaxed those starts. To find two states that a downhill path joins, one charge's structure is then given the other charge and relaxed. Each method relaxed both states at those spins, and followed each along the line through the minima, with closed shells kept unpolarised. Lower electronic states were searched for at both minima's structures, and not at the other points. The points take a looser SCF tolerance than the default, which moved a test's energy by under 0.2 meV. Where the carrier leaves its orbital on the defect, the difference of the two curves is extended as a straight line. Levels have Kumagai and Oba's correction (Phys. Rev. B 89, 195205), and count from that method's own band edges. The ions beyond the cell are added, as a second vibration that a point charge displaces, to the relaxation energies, Huang–Rhys factors, light, barriers and cross-sections. Cross-sections follow Alkauskas, Yan and Van de Walle (Phys. Rev. B 90, 075202), on each method's anharmonic curves. All take HSE06's electron–phonon coupling with the bands within 26 meV of the edge, uncorrected for the cell's charge, and a point charge's Sommerfeld factor at HSE06's harmonic mean mass. That analysis is by our own code. There is no spin–orbit coupling, dispersion term, vibrational entropy or narrowing of the gap by vibrations.", "lab_check": {"result": "This kind missed most of the marks that were set before it was compared with measurements. Only its levels passed. The figures are HSE06's, mostly for Si, Ge and GaN, and no gate oxide or silicon nitride was checked.", "levels": "Passed in HSE06 and DD-r²SCAN, and missed in the other two. 55 of 57 were found, and missed by 0.13 eV on average (10% of the gap), and by up to 0.67. DD-r²SCAN's missed by 0.13, HISS's by 0.18 and r²SCAN's by 0.28. Differences within a host missed by 0.14 eV, which is 90% of their mean size, though those over 0.2 eV had the right sign in 93% of pairs. The only three in oxides (Ga₂O₃ and ZnO) were all about 0.4 eV too shallow (34 to 71% of their depth). HSE06's gaps of GaN and AlN are 8% too narrow, and the other hybrids' 5 to 16% too wide. Oxides' gaps may be further off.", "relaxation_energies": "Missed. 20 were too large by 0.17 eV on average (53% of the measured mean), as an offset and not a factor, and the other hybrids' were larger still. In GaN about 0.07 eV of that comes from how the measured ones are defined. Changes within a host were good to 28%, and those over 0.1 eV had the right sign in 96% of pairs. Ten phonon energies were 37% too low, largely as they leave out the ions beyond the cell.", "light": "Missed. All 16 energies were too low, by 0.45 eV on average (17%; DD-r²SCAN's missed by 12% and HISS's by 11%) and by up to 1.3 in ZnO, though changes over 0.2 eV within a host all had the right sign. Ten widths in GaN were within 11% on average, but their order was unreliable.", "cross_sections": "Missed badly. 30 of 44 got a value. The 16 that release under three times their relaxation energy were off by a median factor of 10, and by up to 10⁵. The other 14 were off by a median factor of about 6,000, and by up to 10¹⁰ or more, nearly all too low, as were all 7 at attractive centres.", "barriers": "Missed. The cross-sections' own had a value for only 11, which missed by 0.02 eV on average, or as much as their size. Of the 16 classical barriers on the curves, 8 were under 0.1 eV, and the rest were 0.12 to 2.3 eV. So a high barrier or a small cross-section here doesn't show that the real capture is slow."}, "known_error": "A random sample, of 69 levels of 25 defects, was repeated in HSE06 in a cell about twice as large, at one k-point. In gaps over 2 eV the levels moved by 0.3% of the gap on average, the relaxation energies by 1.5% of their mean and the barriers by 5% of theirs. In narrower gaps those were 1.3%, 7% and 27%, the last mostly in a few cases. Cross-sections typically moved under twofold, but at worst by over 10⁵ (in Ge). By the later, fuller set of those repeats, about one in nine distances between the minima, and one in seven Huang–Rhys factors, moved by 10% or more. Searching 26 crossings in all coordinates changed their barriers by about 20% of their mean, and lowered 5 by over 0.1 eV. In a small cell, VASP's HSE06 repeated 172 sums of the two relaxation energies to 0.3% of their mean in the wider gaps, and to 0.5% in the narrower. In one more it ended in another electronic state, and was 55% higher. A barrier that rests on an extended curve is rough. Searching 61 defects again, with three times the random moves, found a lower state at 7 of their 183 stable charges (4%).", "definitions": "Q is the mass-weighted distance along the straight line from the higher charge's minimum (x = 0) to the lower's (x = 1). A charge's relaxation energy is its energy at the other's structure above its own minimum. Its phonon energy is from the cell's curvature along Q about that minimum, and its Huang–Rhys factor counts the phonons in its relaxation. A barrier on the curves is the least classical energy at which the two states meet, with the carrier at its band's edge. Tunnelling or a crossing off the line can make a real activation energy far lower, and a repulsive centre's field adds to it. Marcus's is (released − λ)²/4λ, for the mean relaxation energy λ, where the two are within twofold. A capture is inverted if it releases more than the final charge's relaxation energy. Light's energies are vertical ones, between the level and that band's edge. They're given where they lie in the gap and both charges keep the carrier on the defect, and don't show that it glows. A width is at half height, for a Gaussian. It takes one vibration along the line for all those in the cell, and so is narrower than they would give wherever soft and stiff ones both take part. A cross-section is for direct capture by many phonons alone, into one final structure, and is the coefficient over √(3kT/m), with the density-of-states mass. It leaves out capture through excited or hydrogen-like states, other vibrations, Auger capture and light, so a real one can be far larger. The carrier is taken to be in its band, though many oxides trap holes by themselves. A host's atom between the sites, with an empty site beside it, has sometimes just swung aside by about 1 Å, with its bonds whole. A small v is a vacancy.", "notes_with_values_in_HSE06_unless_they_name_another_method": ["In this host HSE06 traps a hole with no defect, about 0.11 eV from its band's edge. So a defect binds one only by as much as its level is deeper than that.", "Some of these results are doubtful; see the notes after them."], "band_gap_eV": {"HSE06": 5.72, "DD-r²SCAN": 6.58, "HISS": 6.58, "r²SCAN": 4.59}, "level_above_valence_band_eV": {"HSE06": 4.58, "DD-r²SCAN": 5.16, "HISS": 5.32, "r²SCAN": 3.85}, "distance_between_the_minima_u½Å": {"HSE06": 2.19, "DD-r²SCAN": 2.29, "HISS": 2.3, "r²SCAN": 2.16}, "longest_move_of_an_atom_Å": {"HSE06": 0.21, "DD-r²SCAN": 0.23, "HISS": 0.24, "r²SCAN": 0.21}, "part_of_each_relaxation_energy_from_ions_beyond_the_cell_eV": 0.28, "states": [{"charge": -1, "net_spin_μB": 1, "structure_in_HSE06": "One S lies 0.70 Å from a 3-fold site of O, with 1 Sn at 2.38 Å, 3 Hf at 2.39 to 3.05 Å and 8 O at 2.69 to 3.08 Å. One Sn lies 0.35 Å from a 7-fold site of Hf, with 5 O at 2.03 to 2.46 Å and 1 S at 2.38 Å. Those two atoms are 2.38 Å apart. Only an atom's twelve nearest neighbours are counted, and others may be as near as the last.", "relaxation_energy_eV": {"HSE06": 1.16, "DD-r²SCAN": 1.25, "HISS": 1.31, "r²SCAN": 1.07}, "phonon_energy_meV": {"HSE06": 41, "DD-r²SCAN": 42, "HISS": 43, "r²SCAN": 39}, "Huang_Rhys_factor": {"HSE06": 25.0, "DD-r²SCAN": 27.0, "HISS": 27.0, "r²SCAN": 24.0}}, {"charge": -2, "net_spin_μB": 0, "structure_in_HSE06": "One S lies 0.77 Å from a 3-fold site of O, with 4 Hf at 2.36 to 3.06 Å, 1 Sn at 2.43 Å and 7 O at 2.69 to 3.03 Å. One Sn lies 0.34 Å from a 7-fold site of Hf, with 5 O at 2.11 to 2.60 Å and 1 S at 2.43 Å. Those two atoms are 2.43 Å apart. Only an atom's twelve nearest neighbours are counted, and others may be as near as the last.", "relaxation_energy_eV": {"HSE06": 1.02, "DD-r²SCAN": 1.07, "HISS": 1.14, "r²SCAN": 0.89}, "phonon_energy_meV": {"HSE06": 37, "DD-r²SCAN": 36, "HISS": 38, "r²SCAN": 35}, "Huang_Rhys_factor": {"HSE06": 24.0, "DD-r²SCAN": 25.0, "HISS": 26.0, "r²SCAN": 21.0}}], "electron_capture": {"reaction": "S_O–Sn_Hf(-1) + e⁻ → S_O–Sn_Hf(-2)", "centre": "repulsive", "energy_released_eV": {"HSE06": 1.14, "DD-r²SCAN": 1.42, "HISS": 1.25, "r²SCAN": 0.74}, "barrier_on_the_curves_eV": {"HSE06": 0.0, "DD-r²SCAN": 0.04, "HISS": 0.0, "r²SCAN": 0.01}, "Marcus's_barrier_eV": {"HSE06": 0.0, "DD-r²SCAN": 0.01, "HISS": 0.0, "r²SCAN": 0.02}, "emitted_light_eV": {"HSE06": 0.12, "DD-r²SCAN": 0.35, "HISS": 0.11}, "absorbed_light_that_frees_the_carrier_eV": {"HSE06": 2.3, "DD-r²SCAN": 2.67, "HISS": 2.56, "r²SCAN": 1.81}, "direct_multiphonon_cross_section_at_300_K_cm²": {"HSE06": 7.9e-18, "DD-r²SCAN": 3.6e-18, "HISS": 8.4e-18, "r²SCAN": 6.5e-18}, "its_range_among_the_hybrids_in_decades": 0.4, "in_HSE06": {"coupling_eV_per_u½Å": 0.0082, "coupling_taken_at": "S_O–Sn_Hf(-2)", "Sommerfeld_factor_at_300_K": 0.009, "coefficient_at_300_K_cm³_per_s": 7.4e-11, "cross_section_cm²": {"150 K": 2.1e-18, "450 K": 1.3e-17}, "its_activation_energy_near_300_K_eV": 0.04}}, "hole_capture": {"reaction": "S_O–Sn_Hf(-2) + h⁺ → S_O–Sn_Hf(-1)", "centre": "attractive", "energy_released_eV": {"HSE06": 4.58, "DD-r²SCAN": 5.16, "HISS": 5.32, "r²SCAN": 3.85}, "barrier_on_the_curves_eV": {"HSE06": "over 2.5", "DD-r²SCAN": "over 2.5", "HISS": "over 2.5"}, "Marcus's_barrier_eV": {"HSE06": "over 2.5", "DD-r²SCAN": "over 2.5", "HISS": "over 2.5", "r²SCAN": 2.1}, "emitted_light_eV": {"HSE06": 3.42, "DD-r²SCAN": 3.91, "HISS": 4.01, "r²SCAN": 2.78}, "its_width_at_0_K_eV": {"HSE06": 0.56, "DD-r²SCAN": 0.58, "HISS": 0.59, "r²SCAN": 0.54}, "absorbed_light_that_frees_the_carrier_eV": {"HSE06": 5.6, "DD-r²SCAN": 6.23, "HISS": 6.46}, "doubts_on_the_cross_section": "In HSE06 the capture releases over three times its relaxation energy, where one vibration gives far too little, and other routes usually take over. An attractive centre often captures much faster through its hydrogen-like states.", "direct_multiphonon_cross_section_at_300_K_cm²": {"HSE06": "under 1e-24", "DD-r²SCAN": "under 1e-24", "HISS": "under 1e-24", "r²SCAN": "under 1e-24"}, "in_HSE06": {"coupling_eV_per_u½Å": 0.0067, "coupling_taken_at": "S_O–Sn_Hf(-1)", "Sommerfeld_factor_at_300_K": 30.0}}, "agreement_between_methods": {"the_level_lies": {"in the gap's upper half": "HSE06, DD-r²SCAN, HISS and r²SCAN"}, "the_lower_barrier_on_the_curves_is": {"the electron's": "HSE06, DD-r²SCAN, HISS and r²SCAN"}, "the_electron's_capture_is": {"inverted": "HSE06, DD-r²SCAN and HISS", "not inverted": "r²SCAN"}, "the_hole's_capture_is": {"inverted": "HSE06, DD-r²SCAN, HISS and r²SCAN"}, "range_of_λ_among_the_hybrids_as_percent_of_its_mean": 12}, "atoms_in_HSE06": {"orbital_that_takes_the_carrier": "By Löwdin's projections at x = 0.5 and one k-point, which can make like atoms differ, it has 45% on Sn1 (mostly s), 11% on S1 (mostly p), 7% on O3 (mostly p) and 5% on O2 (mostly p), and 2% on the half of the atoms that is furthest from the defect.", "bonds_and_near_distances_that_change_most_Å_from_-1_to_-2": ["O2–Sn1 2.127 → 2.371", "O3–Sn1 2.189 → 2.367", "O5–Sn1 2.457 → 2.603", "O4–Sn1 2.266 → 2.367", "O3–Hf4 2.156 → 2.062", "O3–Hf3 2.216 → 2.123"], "columns": "atom | place at x = 0, in Å from the defect's middle | move to x = 1, in Å | moments at x = 0 and 1, in μB | Bader charges likewise", "nearest_atoms": ["S1 | 0.43 -1.09 -0.17 | -0.01 -0.07 0.04 | 0.14 0.00 | -1.09 -1.16", "Sn1 | -0.43 1.09 0.17 | 0.04 0.01 -0.05 | 0.35 0.00 | 1.97 1.47", "O1 | 1.42 1.91 0.38 | 0.17 -0.11 -0.05 | 0.04 0.00 | -1.35 -1.36", "O2 | -1.61 2.47 1.29 | -0.16 0.11 0.08 | 0.06 0.00 | -1.39 -1.39", "O3 | -1.15 2.36 -1.46 | -0.10 0.11 -0.16 | 0.09 0.00 | -1.39 -1.39", "O4 | 0.22 0.36 2.22 | 0.03 -0.02 0.05 | 0.01 0.00 | -1.36 -1.35", "Hf1 | 2.67 -1.90 -0.39 | -0.01 -0.01 0.01 | 0.05 0.00 | 2.65 2.64", "O5 | -2.15 -0.38 1.12 | -0.05 -0.06 0.05 | 0.04 0.00 | -1.40 -1.39", "Hf2 | -0.02 -1.42 -2.65 | 0.00 0.00 0.02 | 0.01 0.00 | 2.70 2.69", "O6 | 1.48 -3.54 0.23 | 0.04 -0.06 -0.01 | 0.02 0.00 | -1.35 -1.36", "O7 | -1.68 -0.38 -1.81 | 0.00 0.00 -0.01 | 0.02 0.00 | -1.38 -1.39", "Hf3 | -2.22 1.20 -3.02 | -0.01 0.02 -0.01 | 0.01 0.00 | 2.76 2.76", "Hf4 | 0.01 3.79 -2.58 | 0.00 0.00 -0.01 | 0.01 0.00 | 2.77 2.76"]}, "curves_in_HSE06": {"columns": "x | Q in u½Å | the cell's energy in eV above its own minimum, of S_O–Sn_Hf(-1) | of S_O–Sn_Hf(-2). Brackets mark a point that the curve leaves out, as one charge's electrons are changing their state there or before it, and a dash one that wasn't obtained.", "points": ["-1.55 | -3.41 | 2.667 | –", "-1.15 | -2.53 | 1.407 | (2.901)", "-0.77 | -1.69 | 0.611 | (2.099)", "-0.39 | -0.85 | 0.150 | 1.359", "0.00 | 0.00 | 0.000 | 0.738", "0.25 | 0.55 | 0.059 | 0.424", "0.50 | 1.10 | 0.231 | 0.191", "0.75 | 1.64 | 0.507 | 0.048", "1.00 | 2.19 | 0.880 | 0.000", "1.43 | 3.13 | 1.717 | 0.140", "1.88 | 4.13 | 2.855 | 0.594", "2.36 | 5.18 | 4.273 | 1.388", "2.89 | 6.33 | 6.011 | 2.583"]}, "host_crystal": {"primitive_cell_Å": ["5.1136 0.0000 -0.0068", "0.0000 5.1816 0.0000", "-0.8647 0.0000 5.2237"], "supercell_matrix": [[-1, 2, -1], [1, 2, 1], [2, -1, -1]], "nearest_image_Å": 12.4, "means_over_directions_in_r²SCAN": {"optical_permittivity": 4.55, "static_permittivity": 17.6, "mean_longitudinal_optical_phonon_meV": 83}, "masses_of_one_band_and_valley_in_HSE06": {"electron": {"density_of_states": 1.6, "harmonic_mean": 1.3}, "hole": {"density_of_states": 3.1, "harmonic_mean": 2.7}}}, "notes_on_the_results": {"notes_with_values_in_HSE06_unless_they_name_another_method": ["S_O–Sn_Hf(-1) is never the lowest charge (a negative U), by at least 0.32 eV: 0 and -2 are equal at 4.61 eV from the valence band's edge.", "This S_O–Sn_Hf(-2) lies 0.29 eV above the lowest that was found at that charge, and so is metastable. The level between the two charges' lowest states is at 4.29 eV from the valence band's edge."]}, "run_times": ["HSE06 relaxation and search for lower electronic states in our DFT code, 4 runs (144 atoms): 30 to 52 s each on one H100.", "HSE06 in our DFT code: both charges' relaxations, the points of both curves, and the searches for lower electronic states (144 atoms): 239 s on one H100.", "HSE06 relaxation of the perfect supercell, and band edges in the primitive cell, in our DFT code (144 atoms): 19 s on one H200.", "HSE06 electron–phonon couplings with the band edges in our DFT code (144 atoms): 154 s on one H100.", "DD-r²SCAN in our DFT code: both charges' relaxations, the points of both curves, and the searches for lower electronic states (144 atoms): 285 s on one H100.", "DD-r²SCAN relaxation of the perfect supercell, and band edges in the primitive cell, in our DFT code (144 atoms): 17 s on one H200.", "HISS in our DFT code: both charges' relaxations, the points of both curves, and the searches for lower electronic states (144 atoms): 318 s on one H100.", "HISS relaxation of the perfect supercell, and band edges in the primitive cell, in our DFT code (144 atoms): 49 s on one H200.", "r²SCAN in our DFT code: both charges' relaxations, the points of both curves, and the searches for lower electronic states (144 atoms): 1,082 s on 32 vCPUs (Intel Xeon 6975P-C).", "r²SCAN relaxation of the perfect supercell, and band edges in the primitive cell, in our DFT code (144 atoms): 20 s on 32 vCPUs (AMD EPYC)."]}